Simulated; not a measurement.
{"film": "porous organosilicate glass (SiCOH) with two methyl groups to three Si", "gas": "CO", "method": "Plane-wave PAW DFT in VASP 6.6.1, at Γ, in fixed periodic cells with one neutral molecule or atom of the gas. The learned potential PET-MAD-S 1.6, with D3, proposed the sites and paths, and chose the optimiser's steps. Any structure here was then relaxed on r²SCAN+rVV10's own forces, with a cutoff of 400 eV and VASP's standard PAW datasets for most non-metals. Those settings also gave the vibrations, and leave multiple bonds such as N₂'s about 1% too long. Energies are single points at those structures, with more accurate datasets and a cutoff of 600 eV, in r²SCAN+rVV10, rev-vdW-DF2, PBE0-D3(BJ) and r²SCAN. The last lacks long-range dispersion, and any of them may prefer another site or path than the first's. Spin is assumed to be absent. Energies have no zero-point or thermal term, unless they say so.", "cells": "The film is modelled by 5 periodic cells, with no surface, which were chosen from 12 for a low energy and a wide gap. Each was built from chosen groups, with no dangling bond, by Wooten, Winer and Weaire's bond switching on our own rough springs, at a chosen 1.12 g/cm³ and around a pore about 1 nm wide, so its chemistry is assumed, and a deposited film has more defects. The learned potential PET-MAD-S 1.6 then relaxed each, with or without a brief anneal, and kept whichever of 50 or more local disturbances lowered it, and r²SCAN+rVV10 relaxed it to zero stress. This case tried 5 of them, with their atoms relaxed again in VASP.", "check_against_measurements": "This case has no verdict of its own. r²SCAN+rVV10's medians, with zero-point energy, were compared with measurements by marks that were set beforehand. For He, Ne, H₂, O₂, Ar and N₂ in plain, melt-quenched amorphous SiO₂ they're 0.07 eV from silica glass's heats of solution on average, and five bind too strongly. That passes the mark of 0.1 eV, but is 64% of their mean size, so it shows little more than that they're small. SiO₂ of ordinary density that was built by bond switching does the same.", "known_errors": "These are in r²SCAN+rVV10, with percentages of the values' mean size. A case's cells scatter by 0.12 eV (33%) on average, as a standard deviation, so a median of five is itself rough. In cells of 22 films, nearly all of light elements, eight k-points, relaxing at the final settings, or single points in a second code (our DFT code) each moved the value by at most 0.006 eV (under 2%) on average, as did eight copies of the cell with one molecule, in the learned potential. A harder search from another seed found a site more than 0.05 eV lower in 1 of 30 cells, by 0.38 eV (57% of that one).", "film_alone": {"atoms_in_a_cell": {"Si": 27, "C": 18, "O": 45, "H": 54}, "density_g_per_cm3": 1.32, "median_gap_at_Γ_eV": {"r²SCAN+rVV10": 6.24, "rev-vdW-DF2": 5.26, "PBE0-D3(BJ)": 7.77, "r²SCAN": 6.38}}, "definitions": "A cell's energy of solution is that of moving one molecule or atom from the vacuum to the lowest site found in that cell, and is negative where it binds. The gas has to stay whole, with no new covalent bond, though it may bind to a metal's ion, and H₂O, NH₃, HF and H₂ to any cation. The potential relaxed it from dozens of starts in each cell, and r²SCAN+rVV10 from the lowest few of those. A real film also has rare sites that cells so small lack, which could hold the first of a gas more tightly. The gas's vibrations are harmonic, with the film held. One whose force constant is negative or under 0.05 eV/Å² is listed as soft, and is raised to that wherever it's used. The film's strain energy is that of its atoms as they stand, with the gas taken away, minus the relaxed film's. Two of the film's atoms count as bonded up to 0.33 Å beyond their covalent radii's sum, but not a metal to a metal, Si or Ge, nor two cations that only share an edge. A bond is listed as broken or made only if their distance also changes by more than 0.5 Å.", "cells_with_a_value": 5, "free_gas_in_r²SCAN+rVV10": {"bonds_Å": [1.135], "wavenumbers_per_cm": [2190]}, "median_energy_of_solution_eV": {"r²SCAN+rVV10": -0.23, "rev-vdW-DF2": -0.22, "PBE0-D3(BJ)": -0.25, "r²SCAN": -0.07}, "methods_with_dispersion_agree": {"on_the_sign": true, "spread_eV": 0.03, "as_a_percent_of_r²SCAN+rVV10's": 13}, "r²SCAN+rVV10's_median_with_the_gas's_zero-point_energy_eV": -0.21, "by_cell": {"cell 1": {"energy_above_the_free_gas_eV": {"r²SCAN+rVV10": -0.24, "rev-vdW-DF2": -0.22, "PBE0-D3(BJ)": -0.25, "r²SCAN": -0.07}, "r²SCAN+rVV10": {"zero-point_energy_above_the_free_gas's_eV": 0.02, "gas's_wavenumbers_per_cm": [40, 40, 70, 100, 130, 2180], "gas's_bonds_Å": [1.137], "nearest_contacts_Å": "C···H 2.84, O···H 2.85, C···H 2.87, C···O 3.04, C···O 3.17, O···H 3.24", "gas's_Bader_charge": -0.01, "from_its_centre_to_the_untouched_film's_nearest_atom_Å": 2.81, "film's_largest_move_Å": "H 0.17", "film's_strain_energy_eV": 0.01, "film's_bonds_changed": "none", "gas's_atoms_from_its_centre_Å": "O -0.25 -0.06 0.41; C 0.34 0.08 -0.55", "film's_atoms_within_4_Å_of_that_centre": "H -0.58 2.77 -0.59; H -1.74 0.76 -2.41; O 2.02 -2.44 -0.29; H -1.00 -2.92 -0.91; O 3.12 -0.40 0.87; H -0.66 -0.84 3.13; O 2.11 1.24 2.61; O 2.85 2.17 0.31; H -2.14 3.01 0.21; C -1.50 3.35 -0.62; Si 3.25 1.09 1.46; Si 3.45 -1.81 0.15; C -0.40 -3.83 -0.82; Si 1.34 -3.52 -1.29"}}, "cell 2": {"energy_above_the_free_gas_eV": {"r²SCAN+rVV10": -0.28, "rev-vdW-DF2": -0.27, "PBE0-D3(BJ)": -0.3, "r²SCAN": -0.12}, "r²SCAN+rVV10": {"zero-point_energy_above_the_free_gas's_eV": 0.02, "gas's_wavenumbers_per_cm": [40, 50, 70, 80, 110, 2190], "gas's_bonds_Å": [1.136], "nearest_contacts_Å": "O···H 2.77, C···H 3.06, C···H 3.16, C···O 3.20, O···H 3.33, C···O 3.34", "gas's_Bader_charge": -0.01, "from_its_centre_to_the_untouched_film's_nearest_atom_Å": 3.03, "film's_largest_move_Å": "H 0.11", "film's_strain_energy_eV": 0.0, "film's_bonds_changed": "none", "gas's_atoms_from_its_centre_Å": "O -0.04 -0.18 -0.45; C 0.05 0.24 0.60", "film's_atoms_within_4_Å_of_that_centre": "H 1.57 -0.18 -2.71; O -1.62 2.70 -0.57; O 3.31 0.06 -0.14; O -3.31 0.71 -0.61; H 0.50 -0.10 3.61; H -1.41 1.88 2.86; H -2.10 -1.03 -2.92; Si -2.92 2.10 -1.35; H -1.64 1.26 -3.27; O 0.20 3.80 0.96; C 2.65 -0.13 -2.90; Si 3.60 -0.81 -1.48"}}, "cell 3": {"energy_above_the_free_gas_eV": {"r²SCAN+rVV10": -0.21, "rev-vdW-DF2": -0.2, "PBE0-D3(BJ)": -0.22, "r²SCAN": -0.06}, "r²SCAN+rVV10": {"zero-point_energy_above_the_free_gas's_eV": 0.02, "gas's_wavenumbers_per_cm": [30, 50, 70, 80, 100, 2190], "gas's_bonds_Å": [1.136], "nearest_contacts_Å": "O···H 2.93, C···H 2.94, C···H 3.00, C···O 3.15, O···O 3.21, C···H 3.25", "gas's_Bader_charge": 0.0, "from_its_centre_to_the_untouched_film's_nearest_atom_Å": 2.96, "film's_largest_move_Å": "H 0.20", "film's_strain_energy_eV": 0.01, "film's_bonds_changed": "none", "gas's_atoms_from_its_centre_Å": "O 0.06 0.16 0.46; C -0.07 -0.21 -0.61", "film's_atoms_within_4_Å_of_that_centre": "H 1.26 -2.23 1.64; O -2.40 1.84 -1.13; H 2.27 -1.73 -1.53; O -2.89 -1.42 0.64; O -2.86 1.15 1.36; H 0.02 1.49 -3.08; H 2.84 -1.54 1.24; H 2.03 -1.07 2.73; C 2.22 -1.91 2.06; Si -3.23 -0.35 1.82; H 0.29 -2.62 -2.76; Si -3.32 2.17 0.17; H -1.47 -2.64 -2.61"}}, "cell 4": {"energy_above_the_free_gas_eV": {"r²SCAN+rVV10": -0.22, "rev-vdW-DF2": -0.21, "PBE0-D3(BJ)": -0.22, "r²SCAN": -0.07}, "r²SCAN+rVV10": {"zero-point_energy_above_the_free_gas's_eV": 0.02, "gas's_wavenumbers_per_cm": [30, 60, 80, 80, 110, 2180], "gas's_bonds_Å": [1.136], "nearest_contacts_Å": "O···H 2.78, O···H 2.81, C···H 2.98, O···H 3.00, C···H 3.01, C···O 3.04", "gas's_Bader_charge": 0.0, "from_its_centre_to_the_untouched_film's_nearest_atom_Å": 2.65, "film's_largest_move_Å": "H 0.23", "film's_strain_energy_eV": 0.01, "film's_bonds_changed": "none", "gas's_atoms_from_its_centre_Å": "O -0.33 -0.09 -0.35; C 0.44 0.12 0.46", "film's_atoms_within_4_Å_of_that_centre": "H 1.40 0.54 -2.42; O -0.04 -2.66 1.61; H -3.09 0.44 -0.23; H 2.77 0.81 -1.33; H -2.41 -2.24 -0.39; H -2.69 1.79 0.85; C 2.48 0.42 -2.31; H 2.31 -0.87 2.57; O 2.41 -2.29 -1.35; C -3.49 1.11 0.54; H 3.62 -0.71 0.73; O 0.25 -3.71 -0.78; Si -0.68 -3.71 0.55; O -0.52 -1.09 3.66; Si 0.42 -2.31 3.12"}}, "cell 5": {"energy_above_the_free_gas_eV": {"r²SCAN+rVV10": -0.23, "rev-vdW-DF2": -0.23, "PBE0-D3(BJ)": -0.25, "r²SCAN": -0.1}, "r²SCAN+rVV10": {"zero-point_energy_above_the_free_gas's_eV": 0.02, "gas's_wavenumbers_per_cm": ["soft", 40, 60, 80, 100, 2190], "gas's_bonds_Å": [1.136], "nearest_contacts_Å": "C···H 3.03, C···O 3.21, C···H 3.21, O···H 3.27, O···O 3.34, C···O 3.41", "gas's_Bader_charge": -0.01, "from_its_centre_to_the_untouched_film's_nearest_atom_Å": 3.28, "film's_largest_move_Å": "H 0.09", "film's_strain_energy_eV": 0.0, "film's_bonds_changed": "none", "gas's_atoms_from_its_centre_Å": "O 0.37 0.12 -0.30; C -0.49 -0.15 0.40", "film's_atoms_within_4_Å_of_that_centre": "O -0.66 -2.68 -1.81; O -2.66 -1.00 -1.80; O 0.75 -3.33 0.35; H 2.17 2.76 0.41; H -2.55 1.10 2.24; H 1.24 -1.68 2.92; H 2.16 -2.13 -2.18; H -3.65 -0.16 0.93; Si 0.52 -3.64 -1.24; O -3.17 1.55 -1.68; Si -2.20 -2.48 -2.23"}}}, "run_times": ["r²SCAN+rVV10 relaxation and vibrations of the free gas, in VASP (2 atoms): 667 s on 16 vCPUs (AMD EPYC).", "single points in r²SCAN+rVV10, then rev-vdW-DF2, then r²SCAN, then PBE0-D3(BJ), in VASP, 16 runs (2 to 146 atoms): 187 to 2,299 s each on 16 vCPUs (AMD EPYC, Intel Xeon).", "r²SCAN+rVV10 relaxation of the film alone, in VASP, 5 runs (144 atoms): 348 to 709 s each on 16 vCPUs (AMD EPYC, Intel Xeon).", "the search for sites and paths with the learned potential PET-MAD-S 1.6, 5 runs (146 atoms): 4,984 to 6,650 s each on 16 vCPUs (AMD EPYC, Intel Xeon).", "r²SCAN+rVV10 relaxation of the gas at a site, in VASP, 20 runs (146 atoms): 269 to 983 s each on 16 vCPUs (AMD EPYC, Intel Xeon).", "r²SCAN+rVV10 search for the saddle at a top, in VASP, 80 runs (146 atoms): 704 to 4,758 s each on 16 vCPUs (AMD EPYC, Intel Xeon).", "r²SCAN+rVV10 relaxations from both sides of the highest top, in VASP, 5 runs (146 atoms): 1,247 to 2,421 s each on 16 vCPUs (AMD EPYC, Intel Xeon).", "single points in r²SCAN+rVV10, in VASP, 10 runs (144 atoms): 378 to 589 s each on 16 vCPUs (AMD EPYC, Intel Xeon).", "r²SCAN+rVV10 vibrations of the gas in the held film, in VASP, 10 runs (146 atoms): 755 to 1,475 s each on 16 vCPUs (AMD EPYC, Intel Xeon)."]}